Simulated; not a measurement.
{"formula": "YSc2Zr2", "space_group": "P4/mbm", "property": "Bader charges", "method": {"name": "r²SCAN, with Bader's analysis of the density", "program": "our DFT code", "known_error": "In our tests on over 100 crystals, our DFT code's and VASP's mean charges of an element differed by 0.01 e in the median, and by about 0.3 e at most, in perchlorates, where our DFT code's match a calculation with all the electrons."}, "notes": ["A Bader charge is not an oxidation state: in a salt it's usually smaller, and in an alloy it also counts how the atoms share the space.", "Our own script averages the atoms' charges, and gives any maximum of the density on a bond between two like atoms of a non-metal or metalloid to those atoms.", "Electrons between the atoms, as in an electride, count as an atom's unless the density has a maximum there."], "caution": "The crystal's structure or ground state is in some doubt; see the notes after the results.", "values": {"mean_charges_e": {"Y": 1.18, "Sc": 0.94, "Zr": -1.53}, "mean_basin_volumes_Å3": {"Y": 21.6, "Sc": 16.3, "Zr": 37.5}}, "structure": {"cell": {"a": 8.664, "c": 3.44}, "sites": [["Y", "2a", 0, 0, 0], ["Sc", "4h", 0.1721, 0.6721, 0.5], ["Zr", "4g", 0.3775, 0.8775, 0]], "relaxed_in": "r²SCAN", "starting_structure": "a calculated one from the Alexandria database"}, "ground_state": {"method": "r²SCAN", "program": "our DFT code", "energy_above_hull_meV_per_atom": 106, "magnetic_order": "antiferromagnetic"}, "notes_on_the_results": {"notes": ["The remaining notes are on the crystal's structure and ground state.", "DFT often gives a metal weak moments that the real one lacks, so this one's may not be real."]}, "run_times": {"this_property": ["Our DFT code, r²SCAN single point with Bader charges (10 atoms, 350 k-points, spin-polarised): 61 s on 16 vCPUs (Intel Xeon)."]}}